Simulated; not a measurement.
{"defect": "interstitial H", "place": "0.4 Å into the monolayer WS₂ from interface 2, monolayer WS₂ over amorphous HfO₂", "stack": "amorphous HfO₂ on monolayer WS₂", "series": ["interstitial H in a stack of amorphous HfO₂ on monolayer WS₂, by its depth at interface 2, monolayer WS₂ over amorphous HfO₂"], "model": "The clean cell has 198 atoms and is 12.7 × 11.0 Å in the plane. It repeats 6 Å of monolayer WS₂ and 13 Å of amorphous HfO₂, with no vacuum. The periodic stack alternates unstrained monolayer WS₂ with amorphous HfO₂, whose outermost O atoms are 11 Å apart, across van der Waals gaps. One S atom has a weak bond of 2.9 Å to an exposed Hf. The oxide's faces have 2.9 hydroxyl groups per nm². The oxide was melted and quenched alone, between flat walls, on the learned potential NEP89, and then annealed on the learned potential PET-MAD, while a restraint kept the film from polarising along the normal. This one was chosen from 8 that r²SCAN+rVV10 relaxed, by their energies, gaps, built-in fields and odd coordinations. It was made with Mo, of which W then replaced all. r²SCAN+rVV10 aged it by keeping whichever of 294 local disturbances lowered it without ordering the glass further, and relaxed its atoms and its period. It is one model of many possible local structures.", "method": "Plane-wave PAW DFT in our DFT code, with waves that fade out about a cutoff of 510 eV and end at 561, the one k-point (¼, ¼, ¼) and 0.01 eV of Gaussian smearing. The meta-GGA r²SCAN and the screened hybrid HSE06 each relaxed all the atoms, at a fixed lattice. In this stack r²SCAN has rVV10 and HSE06 has D3(BJ), and the others have no dispersion. In the model that corrects for periodic images, the sheet has its bulk crystal's permittivities over one layer's spacing, and a further 0.6 Å of vacuum, with smoothed edges, parts it from the insulator on each side. That width was fitted to the far atoms' potentials in 58 charged states of such stacks with glasses, and in five with h-BN. The learned potential PET-MAD, which knows no charge, relaxed 76 starts near this site and proposed 30 forms. Rough neutral single points, and then the relaxed states' orbitals, suggested which charges could be stable with the Fermi level between about -1.3 and 3.7 eV on HSE06's scale below. No charge past ±4 was tried, nor past ±2 in a cell that differs from the clean one only by an O atom or an added H. r²SCAN relaxed the likeliest forms, and some that were built by rule, with the charge +1, 0 or −1. In each charge that it held, it also relaxed any new form among the lowest two that another learned potential found from those forms and 32 or more distortions. That search had two rounds, whose starts and forms are counted together, repeats included. The second had more and other distortions, and handed up to twice as many forms to r²SCAN. HSE06 relaxed the lowest of them and further starts, with the charge +1, 0 or −1. Each charge's lowest state was then solved again, in every functional, with a free spin and a search for lower electronic states. A charge counts only if it stays at the defect. Its periodic images are removed by this study's own solution of Komsa and Pasquarello's model, with a Gaussian charge and a fitted dipole between layers of calculated permittivity, lined up at the far atoms. As a check, HSE06 relaxed each state again in a cell of twice the area, without that search. A layer's band edges are calculated apart, in the same functional on a k-mesh, and lined up by the potential at its inner atoms. They are the bulk material's, and lack a thin layer's confinement, though a monolayer's are those of the lone sheet. A crystal's have r²SCAN's shift from spin–orbit coupling, which nothing else has, and a glass's lie in the tails of its bands. No energy has vibrations or temperature.", "known_errors": "Against 10 measured levels of dangling bonds at Si and SiC under SiO₂, HSE06 was 0.58 eV off on average (28% of the gap). That failed our check, as it did no better between like cases than predicting no change. On Si its +1/0 levels were on average 0.31 eV too low (28%), and its 0/−1 levels 0.13 eV too high (12%). On SiC those of a C adatom over a second-layer C, which may not be the measured centre, were 2.01 eV too high (62%). Against 46 measured levels of main-group defects in bulk crystals, placed in the middle of such stacks' channels, HSE06 gave a value for 43, and was 0.13 eV off on average (7% of the gap). That missed our marks, but beat predicting no change between like cases. Against 24 measured levels of transition metals placed likewise, HSE06 was 0.18 eV off on average (13% of the gap). That passed our check. Against 9 measured levels in insulators, which are less surely assigned, HSE06 gave a value for 7, and was 0.54 eV off on average (8% of the insulator's calculated gap), mostly too low. That missed our marks, but beat predicting no change between like cases. Against 36 measured valence offsets at insulators, HSE06 was 0.73 eV off on average (36% of their size), mostly too low. That missed our marks, but beat predicting no change between like cases. HSE06's isotropic hyperfine couplings were a median of 22% from 9 measured ones. That missed our marks, but beat predicting no change between like cases. A 4×4 k-mesh moved r²SCAN's formation energies of seven defects by up to 0.03 eV (about 1%) in a stack on Si that is 12 Å wide, and a Si vacancy's by 0.18 eV (about 5%) in one of 11 Å. The search for forms had one round unless the method says two, and it can miss a lower one, above all in a glass. After one round, a harder search put some charge over 0.1 eV lower in r²SCAN in 18 of 70 random defects, by 0.55 eV on average (19% of those formation energies) and up to 1.3. After two, a third round did so in 8 of 50 others, by 0.47 eV on average (23% of those formation energies) and up to 1.0. A state with fewer than two unpaired electrons had our DFT code's light search for lower electronic states, and its standard one lowered none of 180 such states. In 139 defects, VASP's r²SCAN levels on the same structures differed by 0.02 eV on average (0.8% of the first layer's HSE06 gap).", "notes": ["At a level outside the gap of monolayer WS₂, one of the two charges would in time give its carrier to those bands. It stays at the defect here, since this thin cell's gap is wider or its own atoms hold it."], "conventions": "Edges, levels and orbitals count from each functional's own valence edge of monolayer WS₂, where that layer comes nearest to the defect. A formation energy has the Fermi level there, and exchanges atoms with H₂ molecules. Atoms keep their numbers in the clean stack. The near atoms' places count from the defect's centre, with z across the layers. Each is at its periodic image nearest that, so a bond may cross the cell's edge. An IAO charge is an atom's charge in our DFT code's intrinsic atomic orbitals. A distortion leaves out any shift of the whole sheet against the film.", "band_edges_eV": {"HSE06": {"monolayer WS₂": {"valence": 0.0, "conduction": 2.07}, "amorphous HfO₂": {"valence": -1.35, "conduction": 4.21}}, "HISS": {"monolayer WS₂": {"valence": 0.0, "conduction": 2.15}, "amorphous HfO₂": {"valence": -1.79, "conduction": 4.57}}, "TASK": {"monolayer WS₂": {"valence": 0.0, "conduction": 1.78}, "amorphous HfO₂": {"valence": -0.77, "conduction": 4.54}}, "r²SCAN": {"monolayer WS₂": {"valence": 0.0, "conduction": 1.71}, "amorphous HfO₂": {"valence": -0.87, "conduction": 3.54}}}, "lowest held charges as the Fermi level rises through the gap of monolayer WS₂": {"HSE06": ["+1"], "HISS": ["+1"], "TASK": ["+1"], "r²SCAN": ["+1"]}, "charge_transition_levels": [{"charges": "+1/0", "eV": {"HSE06": 4.25, "HISS": 4.48, "TASK": 4.2, "r²SCAN": 3.75}, "against monolayer WS₂": {"over the conduction edge": ["HSE06", "HISS", "TASK", "r²SCAN"]}, "in_HSE06": {"both_charges_can_be_the_lowest": false, "note": "The two charges differ in their bonds, so the distortion and any relaxation energy include that rebonding, which may have a barrier.", "from the edges of monolayer WS₂, eV": {"over_valence": 4.25, "under_conduction": -2.19}, "from the edges of amorphous HfO₂, eV": {"over_valence": 5.6, "under_conduction": -0.05}, "at the fixed atoms of charge 0": {"vertical_level_eV": 0.77, "relaxation_energy_eV": 3.48}, "eV in a cell of twice the area": 4.3}}, {"charges": "+1/−1", "eV": {"HSE06": 2.72, "HISS": 2.9, "TASK": 2.6, "r²SCAN": 2.3}, "against monolayer WS₂": {"over the conduction edge": ["HSE06", "HISS", "TASK", "r²SCAN"]}, "in_HSE06": {"both_charges_can_be_the_lowest": true, "note": "The two charges differ in their bonds, so the distortion and any relaxation energy include that rebonding, which may have a barrier.", "from the edges of monolayer WS₂, eV": {"over_valence": 2.72, "under_conduction": -0.65}, "from the edges of amorphous HfO₂, eV": {"over_valence": 4.07, "under_conduction": 1.49}, "eV in a cell of twice the area": 2.75}}, {"charges": "0/−1", "eV": {"HSE06": 1.18, "HISS": 1.32, "TASK": 0.99, "r²SCAN": 0.84}, "against monolayer WS₂": {"in the gap": ["HSE06", "HISS", "TASK", "r²SCAN"]}, "in_HSE06": {"both_charges_can_be_the_lowest": false, "mass_weighted_distortion_angstrom_root_u": 5.4, "note": "The two charges differ in their bonds, so the distortion and any relaxation energy include that rebonding, which may have a barrier.", "from the edges of monolayer WS₂, eV": {"over_valence": 1.18, "under_conduction": 0.89}, "from the edges of amorphous HfO₂, eV": {"over_valence": 2.53, "under_conduction": 3.03}, "at the fixed atoms of charge 0": {"vertical_level_eV": 1.97, "relaxation_energy_eV": 0.79}, "at the fixed atoms of charge −1": {"vertical_level_eV": 0.22, "relaxation_energy_eV": 0.96}, "eV in a cell of twice the area": 1.2}}], "U = E(q+1) + E(q−1) − 2E(q), in eV, by q": {"0": {"HSE06": -3.07, "HISS": -3.16, "TASK": -3.21, "r²SCAN": -2.91}}, "charge_states": [{"charge": "+1", "formation_energy_eV": {"HSE06": -2.42, "HISS": -2.52, "r²SCAN": -1.9}, "in_HSE06": {"net_spin_moment_mu_B": 0, "atoms": [{"atom": "H199", "bonds_angstrom": {"O136": 0.961}, "iao_charge": 0.36}, {"atom": "Hf49", "bonds_angstrom": {"O131": 2.026, "O152": 2.059, "O115": 2.093, "O96": 2.102, "O109": 2.18, "O134": 2.192}, "iao_charge": 1.58, "iao_charge_in_the_clean_stack": 1.61}, {"atom": "O189", "bonds_angstrom": {"H196": 0.956, "Hf81": 2.141, "Hf82": 2.173}, "bond_angles_degrees": [97.0, 120.7, 124.7], "iao_charge": -0.79, "iao_charge_in_the_clean_stack": -0.79}, {"atom": "Hf82", "bonds_angstrom": {"O146": 2.003, "O103": 2.01, "O142": 2.063, "O131": 2.12, "O189": 2.173, "O125": 2.197}, "iao_charge": 1.53, "iao_charge_in_the_clean_stack": 1.57}, {"atom": "O136", "bonds_angstrom": {"H199": 0.961, "Hf76": 2.093, "Hf81": 2.264}, "bond_angles_degrees": [107.9, 122.1, 130.0], "iao_charge": -0.78, "iao_charge_in_the_clean_stack": -0.84}], "new_bonds_angstrom": {"O136–H199": 0.96}, "broken_bonds_angstrom": {"Hf49–O189": 3.39, "Hf82–O136": 3.13}, "largest_move_of_a_host_atom_angstrom": {"within 5 Å": 0.69, "beyond": 0.16}, "included_correction_for_periodic_images_eV": 0.04, "near_atoms_angstrom": {"S14": [-0.15, 1.11, 1.13], "O140": [0.46, 0.09, -2.23], "S11": [1.42, -1.64, 1.16], "S5": [-1.73, -1.64, 1.15], "W23": [1.43, 0.2, 2.69], "W12": [-1.73, 0.2, 2.69], "Hf90": [-0.04, -1.82, -2.76], "O158": [2.0, -1.82, -2.01], "S25": [3.0, 1.12, 1.15], "Hf76": [-0.23, 1.88, -2.83], "O136": [-1.97, 2.27, -1.73], "H199": [-2.09, 2.76, -0.91], "O181": [1.84, 2.11, -2.28], "S44": [-3.32, 1.1, 1.14], "Hf85": [2.59, 0.15, -2.61], "W9": [-0.15, -2.55, 2.71], "O165": [-2.11, -1.63, -2.89], "W26": [-0.15, 2.94, 2.67], "Hf81": [-3.72, 1.37, -2.85], "O189": [-4.35, 2.87, -1.47], "O152": [3.96, 2.06, -3.73], "O109": [4.32, 3.65, -1.92], "H196": [-5.17, 2.85, -0.99], "O146": [-1.95, 5.28, -2.63], "O142": [-3.78, 3.01, -4.02], "O125": [-4.26, -4.4, -1.89], "Hf82": [-3.83, 4.59, -2.7], "O96": [-6.03, 1.33, -3.43], "Hf49": [5.68, 3.19, -3.56], "O103": [-3.86, -5.13, -4.26], "O115": [4.39, 4.63, -4.36], "O131": [-5.94, 4.69, -2.71], "O134": [5.89, 2.56, -5.65]}}, "change of HSE06's formation energy in a cell of twice the area, eV": -0.04, "higher_forms_without_the_electronic_search": {"HSE06": [{"eV_higher": 0.03, "net_spin_moment_mu_B": 0, "new_bonds_angstrom": {"O149–H199": 0.96}, "broken_bonds_angstrom": {"Hf68–O149": 3.35}}], "r²SCAN": [{"eV_higher": 0.52, "net_spin_moment_mu_B": 0, "new_bonds_angstrom": {"O140–H199": 0.97}, "broken_bonds_angstrom": {"Hf85–O140": 3.28}}, {"eV_higher": 2.94, "net_spin_moment_mu_B": 0, "new_bonds_angstrom": {"S14–H199": 1.45, "W23–H199": 1.96}}]}}, {"charge": "0", "formation_energy_eV": {"HSE06": 1.83, "HISS": 1.95, "r²SCAN": 1.85}, "in_HSE06": {"net_spin_moment_mu_B": 1, "atoms": [{"atom": "H199", "bonds_angstrom": {"S14": 1.399}, "iao_charge": 0.07}, {"atom": "W26", "bonds_angstrom": {"S15": 2.36, "S13": 2.38, "S27": 2.381, "S28": 2.401, "S16": 2.408, "S14": 2.654}, "iao_charge": 0.39, "iao_charge_in_the_clean_stack": 0.43}], "new_bonds_angstrom": {"S14–H199": 1.4}, "largest_move_of_a_host_atom_angstrom": {"within 5 Å": 0.19, "beyond": 0.05}, "hirshfeld_spins": {"W26": 0.51, "S14": 0.14, "H199": 0.09}, "hyperfine_couplings_MHz": [{"atom": "H199", "isotope": "H-1", "isotropic": 308.2, "principal_values": [307.5, 308.1, 308.9]}, {"atom": "S14", "isotope": "S-33", "isotropic": 162.7, "principal_values": [148.2, 165.4, 174.4]}, {"atom": "W26", "isotope": "W-183", "isotropic": 36.9, "principal_values": [2.1, 37.9, 70.7]}, {"atom": "W23", "isotope": "W-183", "isotropic": -9.9, "principal_values": [-12.6, -10.6, -6.7]}], "localised_orbitals": [{"eV": 0.75, "spin": "up", "filling": 1.0, "share_on_the_near_atoms": 0.69, "largest_shares": {"W26": 0.34, "S14": 0.13, "H199": 0.11}}, {"eV": 2.01, "spin": "down", "filling": 0.0, "share_on_the_near_atoms": 0.6, "largest_shares": {"W26": 0.22, "H199": 0.1, "S14": 0.1, "W12": 0.06}}], "included_correction_for_periodic_images_eV": 0.0, "near_atoms_angstrom": {"H199": [0.0, 0.0, 0.0], "S14": [-0.03, 0.98, 0.99], "O140": [0.31, 0.18, -2.16], "S11": [1.55, -1.67, 1.15], "S5": [-1.62, -1.67, 1.13], "W23": [1.54, 0.18, 2.66], "W12": [-1.62, 0.18, 2.64], "Hf90": [-0.09, -1.76, -2.75], "O158": [1.93, -1.73, -1.99], "Hf76": [-0.48, 1.99, -2.8], "S25": [3.12, 1.13, 1.14], "S44": [-3.22, 1.11, 1.09], "O181": [1.74, 2.17, -2.24], "Hf85": [2.5, 0.25, -2.59], "W9": [-0.04, -2.56, 2.71], "O165": [-2.16, -1.66, -2.88], "W26": [-0.04, 2.98, 2.74], "S28": [1.54, 3.87, 1.15], "S16": [-1.59, 3.87, 1.13], "S13": [-0.04, 1.11, 4.2], "S15": [-1.64, 3.85, 4.24], "S27": [1.56, 3.87, 4.27]}}, "change of HSE06's formation energy in a cell of twice the area, eV": 0.0, "higher_forms_without_the_electronic_search": {"r²SCAN": [{"eV_higher": 0.21, "net_spin_moment_mu_B": 1, "new_bonds_angstrom": {"Hf81–H199": 2.18}}, {"eV_higher": 0.34, "net_spin_moment_mu_B": 1, "new_bonds_angstrom": {"S14–H199": 1.35}}, {"eV_higher": 0.43, "net_spin_moment_mu_B": 1, "new_bonds_angstrom": {"S44–H199": 1.36}}, {"eV_higher": 0.48, "net_spin_moment_mu_B": 1, "new_bonds_angstrom": {"S14–H199": 1.36}}]}}, {"charge": "−1", "formation_energy_eV": {"HSE06": 3.01, "HISS": 3.27, "r²SCAN": 2.69}, "in_HSE06": {"net_spin_moment_mu_B": 0, "atoms": [{"atom": "H199", "bonds_angstrom": {"Hf76": 1.928}, "iao_charge": -0.41}], "new_bonds_angstrom": {"Hf76–H199": 1.93}, "largest_move_of_a_host_atom_angstrom": {"within 5 Å": 0.22, "beyond": 0.26}, "localised_orbitals": [{"eV": 0.45, "spin": "both", "filling": 1.0, "share_on_the_near_atoms": 0.78, "largest_shares": {"H199": 0.52}}], "included_correction_for_periodic_images_eV": 0.06, "near_atoms_angstrom": {"S14": [-0.02, 0.98, 1.13], "O140": [0.33, 0.21, -2.19], "S11": [1.54, -1.77, 1.17], "S5": [-1.6, -1.77, 1.14], "H199": [-0.27, 2.66, -0.83], "W23": [1.54, 0.06, 2.71], "W12": [-1.61, 0.06, 2.68], "Hf90": [-0.09, -1.73, -2.73], "O158": [1.93, -1.74, -1.97], "Hf76": [-0.53, 2.06, -2.65], "S25": [3.11, 0.99, 1.16], "S44": [-3.19, 0.97, 1.11], "Hf85": [2.47, 0.27, -2.58], "O181": [1.85, 2.18, -2.29], "W9": [-0.04, -2.69, 2.71], "W26": [-0.03, 2.8, 2.68], "O165": [-2.16, -1.63, -2.85]}}, "change of HSE06's formation energy in a cell of twice the area, eV": 0.03, "higher_forms_without_the_electronic_search": {"r²SCAN": [{"eV_higher": 0.2, "net_spin_moment_mu_B": 0, "new_bonds_angstrom": {"Hf90–H199": 1.94}}, {"eV_higher": 0.56, "net_spin_moment_mu_B": 0, "new_bonds_angstrom": {"S14–H199": 1.46}}, {"eV_higher": 1.01, "net_spin_moment_mu_B": 0, "new_bonds_angstrom": {"S14–H199": 1.34}, "broken_bonds_angstrom": {"S14–W23": 3.29}}, {"eV_higher": 1.16, "net_spin_moment_mu_B": 0, "new_bonds_angstrom": {"S44–H199": 1.34}, "broken_bonds_angstrom": {"W12–S44": 3.23}}, {"eV_higher": 1.22, "net_spin_moment_mu_B": 0, "new_bonds_angstrom": {"S14–H199": 1.34}, "broken_bonds_angstrom": {"W12–S14": 3.26}}]}}], "agreement_of_the_functionals": {"formation_energies_of_one_sign": "3 of 3"}, "run_times": ["r²SCAN relaxation in our DFT code, 29 runs (198 to 199 atoms): 143 to 2,549 s each on 16 vCPUs (AMD EPYC, AMD EPYC 9755, Intel Xeon, Intel Xeon 6975P-C, Intel Xeon Platinum 8488C).", "search of the defect's forms with the learned potential PET-MAD, 2 runs (199 atoms): 282 to 313 s each on 16 vCPUs (Intel Xeon).", "r²SCAN single point with a search for lower states in our DFT code, 4 runs (198 to 199 atoms): 217 to 312 s each on 16 vCPUs (AMD EPYC, Intel Xeon).", "r²SCAN rough single points on the proposed forms in our DFT code, 5 runs (199 atoms): 108 to 209 s each on 16 vCPUs (AMD EPYC 9R45, Intel Xeon).", "relaxations with a learned potential, and not DFT, 6 runs (199 atoms): 7 to 19 s each on one shared H100.", "HSE06 relaxation in our DFT code, 4 runs (198 to 199 atoms): 765 to 1,190 s each on 16 vCPUs (AMD EPYC, Intel Xeon).", "HSE06 single point with a search for lower states in our DFT code (198 atoms): 57 s on one H200.", "HSE06 relaxation in our DFT code (199 atoms): 1,013 s on 32 vCPUs (AMD EPYC).", "HSE06 single point with a search for lower states in our DFT code, 6 runs (199 atoms): 1,094 to 3,157 s each on 32 vCPUs (AMD EPYC, Intel Xeon).", "HISS single point with a search for lower states in our DFT code, 3 runs (199 atoms): 2,154 to 3,794 s each on 32 vCPUs (AMD EPYC, Intel Xeon).", "HISS single point with a search for lower states in our DFT code (198 atoms): 91 s on one H100.", "TASK single point with a search for lower states in our DFT code, 4 runs (198 to 199 atoms): 325 to 602 s each on 16 vCPUs (AMD EPYC).", "HSE06 relaxation in our DFT code (396 atoms): 54 s on one H200.", "HSE06 relaxation in our DFT code, 3 runs (397 atoms): 76 to 93 s each on one H100."]}